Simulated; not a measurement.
{"formula": "MnPtSn", "space_group": "F-43m", "property": "a calculation that gave no result", "of": "relaxed structure and ground state", "method": {"name": "OFR2", "program": "VASP 6.6.1", "in_general": "The crystal is relaxed with density functional theory in VASP, a plane-wave PAW code, using OFR2, a meta-GGA functional that takes the density's Laplacian in place of the orbitals' kinetic energy, with spin. DFT starts from a learned potential's guess (PET-MAD or PET-OMat) where that lies near the starting structure, and from the starting structure too where the guess goes far. A few collinear magnetic orders are tried wherever a moment survives, and the relaxation keeps the starting symmetry unless such an order lowers it. All this is at 0 K, for perfectly ordered crystals, without zero-point energy, spin–orbit coupling, a Hubbard U or long-range dispersion forces. VASP gives the energies, forces and stresses, and our own optimiser moves the atoms and the cell, with the stress corrected for the finite cutoff. In our tests 14 of 17 magnets with up to four atoms gave a result, for 4 to 38 core-hours each, and most larger ones hadn't after three hours on 16 CPUs. Its stress missed its energy's slope by enough to move the volumes of elemental H, Mn and Fe by 4 to 5%, and its forces on Zr were noisy by up to 0.08 eV/Å. Two elements that it doesn't take here converged in it to energies that seem too low by over 0.1 eV per atom, and a compound could do the same."}, "notes": ["Its times may leave out other runs that it had begun."], "structure": {"relaxed_in": null, "starting_structure": "a measured one from the Crystallography Open Database", "before_relaxation": {"space_group": "F-43m", "cell": {"a": 6.263}, "sites": [["Mn", "4a", 0, 0, 0], ["Pt", "4c", 0.25, 0.25, 0.25], ["Sn", "4b", 0.5, 0.5, 0.5]]}}, "notes_on_the_results": {"notes": ["The electrons did not reach self-consistency."]}, "run_times": {"this_calculation": ["VASP, OFR2 single point (3 atoms, 5×5×5 k-mesh, spin-polarised, light settings): 58 s on 4 vCPUs (Intel Xeon).", "The learned potential PET-OMat, finite-difference Hessian to precondition DFT's relaxation (3 atoms): 7 s on 4 vCPUs (AMD EPYC).", "VASP, OFR2 relaxation, with its SCF unconverged, 2 runs (3 atoms, 7×7×7 k-mesh, spin-polarised): 52 to 82 min each on 4 vCPUs (AMD EPYC).", "VASP, check of an input that wasn't run, unfinished: 2 s on 4 vCPUs (AMD EPYC).", "Together these used 9.0 vCPU-hours."]}}